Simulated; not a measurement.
{"step": "Rh(CH2CHCH2)(CO)* → Rh(CH2CHCH2)* + CO*", "covered_by": "Si*, 24 in the cell, or 15.2 a nm²", "face": "MnP-type RhSi(011)", "about": "Part of a network of reactions for the thermal atomic layer deposition of RhSi on itself. The slab was cut from the crystal at rev-vdW-DF2's lattice (a = 5.570, b = 3.107, c = 6.393 Å), and is 7.0 Å thick, with its lowest 50% of atoms held and Si outermost. In rev-vdW-DF2 it had the lowest surface energy of 38 endings of 9 low-index faces that aren't polar, each in its smallest cell, at chemical potentials midway between those of the film's equilibria with its two neighbouring solids. In rev-vdW-DF2's tests of this slab with Cl, CO and an adatom, a finer k-mesh than the energies' moved an energy of adsorption by up to 0.02 eV (1.2%), and more held layers by 0.05 eV (3.8%), where the percentages are of those energies' mean size. The film is taken to be this form of the crystal, though it may grow in another, or be amorphous.", "method": "Plane-wave PAW DFT in our DFT code. rev-vdW-DF2 made the structures and vibrations, from starts that learned potentials proposed, and r²SCAN+rVV10, optB88-vdW and RPBE are single points on those structures. optB88-vdW is close kin to rev-vdW-DF2, so their agreement shows little. RPBE has no dispersion, so it binds large fragments too weakly, to the slab and to each other. A star marks what is adsorbed. Energies are electronic, with no zero-point energy unless they say so. PET-MAD ran with D3 dispersion. The slab is Rh48Si48, with its lowest 48 atoms held, in a cell of 1.58 nm² by 25 Å, with a dipole correction. Its k-mesh is 2×2 shifted for structures and 2×2 shifted for energies, which are extrapolated from a Gaussian smearing of 0.2 eV. Each energy had a search for lower electronic states. rev-vdW-DF2's also tested for a magnet, and the other methods have spin only where it found one. In a bond or a structure the slab's atoms are marked (s) and the layer's (l), and z is from the slab's highest atom under the layer alone. Atoms count as bonded within 1.22 times the sum of their covalent radii plus 0.1 Å, and hollows of different stacking aren't told apart. Wavenumbers are with the slab held still, so by the reduced mass the stretch of a bond to one of its atoms is too low, by up to about half where that atom is much the lighter. The layer is held still too, so the stretch of a heavy atom's bond to one of its light atoms can be several times too low. The layer serves as the surface. Its atoms stay near their places in the lowest arrangement found in which all touch the slab, and none of the slab's moves by over about 1.8 Å. Each energy is taken against that layer alone. Whatever the equation names is added to the whole layer. Whether such a layer would form, or last at a process's temperature, isn't tested here. Each reactant and product is at its lowest found, in a cell of its own with the whole layer.", "the_layer_alone_in_rev-vdW-DF2": {"copies_by_their_bonds": {"Si to 2 Rh and 1 Si": 8, "Si to 1 Si": 7, "Si to 1 Rh and 1 Si": 5, "Si to 1 Rh and 2 Si": 4}, "contacts_of_bonding_length_between_copies": {"Si–Si": 34}}, "search": "The learned potential PET-MAD began 18 scans and 40 guesses with the bonds half made, and refined the lowest. DFT tried 2 of its lowest paths, and a lower one may exist. Moves between sites are taken to be faster than the step.", "known_errors": ["Against 15 barriers of small molecules on Ru, Rh, Ir and NiAl, derived from measurements (three are those of functionals that match molecular beams, one of them RPBE), the mean absolute error was 0.41 eV (46% of the mean size) in rev-vdW-DF2, 0.50 (55%) in r²SCAN+rVV10, 0.35 (39%) in optB88-vdW and 0.16 (18%) in RPBE. On average rev-vdW-DF2 put the 7 from the gas 0.56 eV (77%) too low, the 5 splittings on the surface 0.29 eV (31%) too low and the 3 recombinations 0.28 eV (22%) too high. In rev-vdW-DF2, 29 differences between them of over 0.2 eV (0.87 on average) were 58% off, and 86% had the right sign. So rev-vdW-DF2 missed our pass mark (0.2 eV and 25%, with differences under 50% off and 85% right in sign). RPBE met it. Trends between faces are barely tested. No measured case had a halogen, a precursor or a large ligand, or was on Mo or a silicide.", "In all 26 whole reactions that were checked against tabulated enthalpies (of metal halides, carbonyls and RuO₄), all four methods put the way from the gaseous precursor to the film too far uphill, by a mean 1.6 to 1.9 eV a molecule (47% to 57% of the mean size). Their spread doesn't show this error, and how it's shared among the steps is unknown.", "That check is of clean faces. Among spectators only two values were checked, water's binding among O on Ru and CO's barrier to burning among O on Rh (with 0.44 of a layer, against the measured 0.5), and the mean absolute error was 0.18 eV (20% of the mean size) in rev-vdW-DF2, 0.33 (37%) in r²SCAN+rVV10, 0.18 (21%) in optB88-vdW and 0.27 (30%) in RPBE. These are too few for a pass.", "A lower arrangement may exist. A fragment that is no step's reactant has seldom had such a start.", "Of 161 random states and tops on covered faces, a search twice as long from another seed found one lower by over 0.1 eV for 29 (18%), by 1.12 eV at most, and only a higher one for 25. It found one for 1 of the 2 that had none.", "In 14 random cases with no spin in the narrower cells, VASP's r²SCAN+rVV10 gave the saddles' heights over their two ends within 0.008 eV of this program's on average (1.0% of their mean size), and 0.04 eV at worst."], "outcome": "The top is a saddle that was converged on DFT's forces, with a negative curvature along its mode. DFT relaxations from its two sides gave the structures before and after it. Those could stop at 0.05 eV/Å, so either may be a shelf and no true minimum.", "top_above_the_reactants_eV": {"covered": {"rev-vdW-DF2": 0.4, "r²SCAN+rVV10": 0.42, "optB88-vdW": 0.31, "RPBE": 0.37, "range": "0.11 eV, 29% of their mean size (0.11 eV without RPBE)"}}, "top_above_the_products_eV": {"covered": {"rev-vdW-DF2": 0.45, "r²SCAN+rVV10": 0.59, "optB88-vdW": 0.51, "RPBE": 0.07, "range": "0.52 eV, 128% of their mean size (0.14 eV without RPBE)"}}, "reaction_energy_eV": {"covered": {"rev-vdW-DF2": -0.06, "r²SCAN+rVV10": -0.16, "optB88-vdW": -0.2, "RPBE": 0.3, "range": "0.50 eV, 278% of their mean size (0.14 eV without RPBE)", "signs": "differ, but only by RPBE's"}, "clean": {"rev-vdW-DF2": 0.4, "r²SCAN+rVV10": 0.49, "optB88-vdW": 0.44, "RPBE": 0.36}}, "rates": {"about": "By transition-state theory, at kT/h over the highest in free energy of the top and the two sides, with no tunnelling, diffusion or count of equivalent paths. Where two fragments meet, a constant is per site, and is to be multiplied by both coverages. The adsorbate's atoms vibrate harmonically on a rigid slab, with imaginary modes and those under 50 cm⁻¹ raised to that, which understates the entropy of what is loosely bound. They leave out the layer's own vibrations and the entropy of its arrangements.", "°C": [200, 300, 400], "forward": {"rev-vdW-DF2_zero_point_change_to_the_top_eV": -0.03, "rev-vdW-DF2_prefactor_over_the_top_at_300_°C_per_s": "2.3e+13", "log10_rate_constant_per_s": {"rev-vdW-DF2": [9.3, 10.1, 10.6], "r²SCAN+rVV10": [9.0, 9.9, 10.4], "optB88-vdW": [10.2, 10.8, 11.3], "RPBE": [9.6, 10.2, 10.7], "range": [1.2, 0.9, 0.9], "range_without_RPBE": [1.2, 0.9, 0.9]}}, "backward": {"rev-vdW-DF2_zero_point_change_to_the_top_eV": -0.03, "rev-vdW-DF2_prefactor_over_the_top_at_300_°C_per_s": "3.5e+13", "log10_rate_constant_per_s": {"rev-vdW-DF2": [9.0, 9.8, 10.4], "r²SCAN+rVV10": [7.5, 8.6, 9.4], "optB88-vdW": [8.3, 9.3, 10.0], "RPBE": [13.0, 13.1, 13.1], "range": [5.5, 4.5, 3.7], "range_without_RPBE": [1.5, 1.2, 1.0]}}}, "in_rev-vdW-DF2": {"apart": {"Rh(CH2CHCH2)(CO)*": "Rh to 5 Si; C to 1 Si (×3)", "Rh(CH2CHCH2)*": "Rh to 5 Si", "CO*": "C to 3 Si; O to 1 Si"}, "along_the_path": {"before": {"eV_against_the_top_on_the_structures_mesh": -0.2, "parting_Rh1–C10_Å": 2.01, "bonded": "Rh to 5 Si; C to 1 Si (×2)"}, "top": {"eV_against_the_top_on_the_structures_mesh": 0.0, "parting_Rh1–C10_Å": 2.56, "bonded": "Rh to 5 Si; C to 1 Si (×2)"}, "after": {"eV_against_the_top_on_the_structures_mesh": -0.22, "parting_Rh1–C10_Å": 3.44, "bonded": "Rh to 5 Si; C to 1 Si (×2)"}}, "at_the_top": {"bonds_to_the_slab_Å": {"Rh1–Si(l)": [2.3, 2.39, 2.42, 2.52], "Rh1–Si(s)": [2.7], "C7–Si(l)": [1.93], "C10–Si(l)": [1.86]}, "own_bonds_Å": {"Rh1–C2": 2.32, "Rh1–C5": 2.35, "C2–C5": 1.38, "C5–C7": 1.5, "C10–O11": 1.17}, "bader_charge_e": -1.87, "bader_charges_e": {"Rh1": -0.66, "C2": -0.1, "C5": -0.09, "C7": -0.61, "C10": 0.46, "O11": -1.06}, "work_function_eV": {"the_layer_alone": 4.76, "with_it": 4.64}, "wavenumbers_cm-1": "111i 42 77 109 130 161 177 197 276 283 323 371 415 422 542 695 725 881 909 917 980 1067 1155 1234 1366 1398 1508 1884 2940 2998 3025 3042 3132", "structure_Å": "Rh1 0.00 0.00 2.59; C2 -0.59 -0.22 4.82; H3 0.25 0.09 5.44; H4 -1.51 0.36 4.93; C5 -0.62 -1.50 4.28; H6 -1.57 -1.91 3.92; C7 0.55 -2.43 4.36; H8 0.26 -3.48 4.51; H9 1.25 -2.13 5.15; C10 0.45 2.24 3.75; O11 0.16 2.61 4.82; Si(s) -0.95 -0.28 0.08; Si(l) -2.05 1.01 1.88; Si(l) 1.00 2.11 1.98; Si(l) 1.55 -0.08 0.90; Si(l) 1.35 -2.12 2.64"}}, "notes": ["The clean face's top is no saddle."], "notes_on_the_results": {"doubts": ["CO* moves an atom of the slab or the layer by 1.11 Å, so it doesn't simply lie on the face as that was cut.", "The top moves an atom of the slab or the layer by 1.24 Å, so it doesn't simply lie on the face as that was cut."]}, "run_times": ["a search for a fragment's layers with the learned potential PET-MAD (132 atoms): 6,828 s on 16 vCPUs (AMD EPYC).", "anneals by molecular dynamics, and relaxations with a learned potential, and not DFT (120 atoms): 67 s on one shared H100.", "relaxations with a learned potential, and not DFT (120 atoms): 1 s on one shared H100.", "rev-vdW-DF2 relaxation of a slab in our DFT code, 5 runs (120 atoms): 104 to 394 s each on 16 vCPUs (AMD EPYC, Intel Xeon).", "rev-vdW-DF2 single point on a slab in our DFT code, with a search for lower electronic states, 4 runs (120 to 131 atoms): 62 to 357 s each on 16 vCPUs (AMD EPYC, Intel Xeon).", "a search for a fragment's poses with the learned potential PET-MAD (131 atoms): 1,168 s on 16 vCPUs (Intel Xeon).", "a search for a step's saddles with the learned potential PET-MAD (131 atoms): 3,814 s on 16 vCPUs (Intel Xeon).", "rev-vdW-DF2 search for a saddle and its ends in our DFT code, with the learned potential PET-MAD choosing the steps (131 atoms): 1,477 s on 16 vCPUs (Intel Xeon).", "r²SCAN+rVV10 single point on a slab in our DFT code, with a search for lower electronic states, 2 runs (120 to 131 atoms): 136 to 304 s each on 16 vCPUs (AMD EPYC, Intel Xeon).", "optB88-vdW single point on a slab in our DFT code, with a search for lower electronic states, 2 runs (120 to 131 atoms): 39 to 45 s each on 16 vCPUs (AMD EPYC).", "RPBE single point on a slab in our DFT code, with a search for lower electronic states, 2 runs (120 to 131 atoms): 42 to 56 s each on 16 vCPUs (Intel Xeon).", "rev-vdW-DF2 force constants of an adsorbate by finite differences in our DFT code, 2 runs (131 atoms): 1,876 to 3,152 s each on 16 vCPUs (Intel Xeon)."]}